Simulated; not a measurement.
{"title": "Selective deposition: a molecule's loss from a full layer of SiMe₃(NMe₂) [(dimethylamino)trimethylsilane] on bare WC(0001), ending in W, by heat", "notation": "A star marks what is bound to the surface. Where an atom or a bond is called the face's, it may be the layer's.", "scope": "Only a few sorts of loss were searched, and “the by-product” is whatever leaves the layer. The molecule's going back as it came isn't among them. What a scission leaves on the metal wasn't followed further.", "series": [{"series": "Selective deposition: a molecule's loss from a layer of SiMe₃(NMe₂) [(dimethylamino)trimethylsilane] on each surface, by heat", "what_changes": "the surface"}, {"series": "Selective deposition: a molecule's loss from a layer of each inhibitor on bare WC(0001), ending in W, by heat", "what_changes": "the inhibitor"}], "method": {"slab": "The slab was cut from the bulk crystal, with 7 atomic layers, and W outermost on both sides. The lowest 3 are held at the bulk's places. It carries a layer of SiC₄H₁₂N and CH₃ from SiMe₃(NMe₂), held by Si–W and N–W bonds (SiMe₃(NMe₂) → SiC₄H₁₂N* + CH₃*), with 1 in the cell, or 1.1 per nm². Learned potentials proposed that packing, and it's full by our own criterion. For each sort of loss up to three molecules were tried, from the half that the potential finds better held (or the nearest pairs, for a disulfide), and the easiest is given. A weaker one may go sooner, and the last ones later. For this record DFT relaxed all but the 36 held atoms of the slab's 106 (W₄₈SiC₄₁H₁₅N), in a periodic cell of 10.07 by 10.07 Å at 120° (0.88 nm²) that is 27.5 Å high.", "dft": "Plane-wave PAW DFT, with a cutoff of 510 eV (around which the plane waves fade out), a 2×2 mesh of k-points shifted from Γ by 0.5 and 0.5 of a step, Gaussian smearing of 0.2 eV and a dipole correction. Structures were converged on r²SCAN+rVV10's own forces, to 0.03 eV/Å unless a doubt says otherwise, by our optimiser, in which a learned potential only chooses the next point. Each energy is then a single point with a search for lower electronic states, magnetic ones included. The values in optB88-vdW, rev-vdW-DF2 and RPBE are such single points on r²SCAN+rVV10's structures, and not those methods' own minima or saddles. RPBE has no dispersion term, so can put a state that dispersion binds, as it does a large adsorbed molecule, far too high.", "search_for_reactions": "The sorts of reaction were chosen by rule, from the molecule's groups and the face's sites. Each was searched with the potential PET-MAD (PET-MAD-S 1.6, learned from r²SCAN without spin), with D3(BJ) added, from many conformers at a few sites of each kind, by climbing from half-made bonds and by driving them. DFT followed the likeliest paths of the likeliest sorts, going by their tops and by how firmly their products are held. A product is its own path's, and a lower one may lie at another site. A saddle has a negative curvature in DFT, and was followed down on both sides. No barrier was searched for between the layer and a path's own start. A lower path, or another reaction altogether, may exist.", "warnings": "The optimiser's points go through the program's interface for dynamics, which can warn of a trajectory's energy whenever the search jumps to an unrelated structure. A real change of electronic state at a given structure shows against its single point, and is then listed as a doubt.", "states": "All of these are r²SCAN+rVV10's, unless a key names another method. An atom's number is its place in the cell, and a bonded neighbour is any atom within about 1.3 times the sum of the covalent radii, which at a saddle can be a mere contact. Energies count from the surface before the step, with any arriving gas far away. An imaginary wavenumber is from DFT's curvature along a direction that the optimiser's model gave, so its size is a lower limit. The dipole is the whole cell's, and is positive where its positive end is on top. Lists of vibrations hold the other atoms still, and so can give a smaller imaginary one. Positions are those of the molecule and the atoms that hold it, with the vacuum along +z."}, "known_errors": ["This method's transition states missed our check against measurements: r²SCAN+rVV10 put 18 of 19, mostly of small molecules on silicon and metals, lower against the gas than experiments do, and was off by 0.38 eV on average (76% of their mean size, or 3.7 decades in a rate at 250 °C), and rev-vdW-DF2 by 0.30 eV (59%). A second check judged r²SCAN+rVV10's mean errors by pass marks that we fixed beforehand. Its measurements are mostly of small molecules, and its desorptions mostly of weakly bound ones, near 200 K. The 55 free-energy barriers to desorption from metals were 22% off, mostly too high, which passes, but is no better than guessing one value for all (rev-vdW-DF2 was 30% off, mostly too low, and misses). Without Au and Ag r²SCAN+rVV10's error is 32%, which would miss. The 31 on bare oxides and graphite were 18% off, which passes (rev-vdW-DF2 was 29% off, and misses). The 20 prefactors of desorption were 1.5 decades off, mostly too high, which only just passes, but is no better than guessing one value for all. The 16 free-energy barriers to a first reaction on metals were 26% off, mostly too low, which misses (rev-vdW-DF2 was 26% off, mostly too low, and misses). The 14 free-energy barriers to a layer's decomposition on metals were 51% off, mostly too high, which misses, and is no better than guessing one value for all (rev-vdW-DF2 was 50% off, and misses). The worst was four times too high, in a perfect layer that left its fragments no free site, and 3 more layers gave no value. The 10 chances that a precursor reacts at a collision were 4.2 decades off, too high in 8, which misses, and is no better than guessing one value for all (rev-vdW-DF2 was 4.0 decades off, too high in 8, and misses). About half of those references are our estimates from the dose that saturates a face, whereas the calculation is for its best site. The 12 chances that H₂ or CH₄ reacts at a collision with a metal were 1.6 decades off, too high in 12, which passes (rev-vdW-DF2 was 1.0 decades off, too high in 10, and passes). The 43 full layers' densities were 27% off, which misses. On metals the outcome was right for 42 of 43 molecules that react on heating, and 18 of 27 that leave whole, which misses. Another 5 of its slowest cases hadn't ended. No rate was checked for a precursor of Mo, Ru or Hf, on a native oxide, or for any precursor on a layer.", "Outside the rates, energies are electronic ones, extrapolated to no smearing, with no zero-point, thermal or entropy terms and no spin–orbit coupling. They hold for this slab and coverage, and the slab's size wasn't varied for this case.", "The layer is one small, perfect patch, and its neighbours' rearranging adds noise to every energy. A molecule beside a gap, a step or an earlier loss may go much sooner. One that has made further bonds to the face or to its neighbours, which this layer leaves out, may go much later.", "These are calculated steps on ideal slabs, and no forecast of whether or where a film grows, even where the methods agree. A rule that we built on such steps called 22 of 50 published cases of selective deposition rightly (44%), where always saying “no selectivity” gets 25."], "doubts": ["Only the scission of one of each molecule's Si–C bonds was searched. Its other bonds may part far sooner.", "Some of these results are doubtful; see the notes after them."], "reactions": [{"sort": "Si–C scission", "equation": "C₄H₁₂NSi* → CH₃* + C₃H₉NSi*", "reacting_bonds": {"where_the_path's_search_began": "with the C brought to a W atom bonded to four C, one Si and seven W, for the first molecule that was tried", "bonds_to_break": ["Si85–C90"], "pairs_that_the_search_drew_together": ["C90–W82"], "bonds_free_to_break_or_stay": ["N95–W83"]}, "outcome": "One saddle was found on the path.", "values": [{"quantity": "energy of the highest saddle, from the surface before it", "eV": {"r²SCAN+rVV10": 0.99, "optB88-vdW": 0.87, "rev-vdW-DF2": 0.87, "RPBE": 0.92}, "agreement": "The slab's 3 methods with dispersion agree on the sign, and span 0.12 eV, or 12% of r²SCAN+rVV10's value. RPBE, without dispersion, has the same sign as r²SCAN+rVV10."}, {"quantity": "reaction energy with all the products on the surface, from the surface before it", "eV": {"r²SCAN+rVV10": 0.05, "optB88-vdW": -0.05, "rev-vdW-DF2": -0.11, "RPBE": 0.04}, "agreement": "The slab's 3 methods with dispersion disagree on the sign, and span 0.16 eV, about a value near zero. RPBE, without dispersion, has the same sign as r²SCAN+rVV10."}], "states": [{"state": "the path's start", "is": "a minimum", "energy_eV": 0.0, "lengths_Å": {"Si85–C90": 1.9, "C90–W82": 2.71, "N95–W83": 2.34}}, {"state": "the saddle", "is": "a saddle", "energy_eV": 0.99, "lengths_Å": {"Si85–C90": 2.48, "C90–W82": 2.43, "N95–W83": 2.32}, "imaginary_wavenumber_per_cm": 255, "bonded_neighbours_Å": {"W82": "C67 2.17, C66 2.18, C70 2.21, C90 2.43, Si85 2.51", "W83": "C68 2.16, C67 2.19, C71 2.20, N95 2.32, Si85 2.71", "Si85": "N95 1.83, C86 1.88, W82 2.51, W73 2.58, W83 2.71", "C90": "H92 1.09, H91 1.10, H93 1.12, W82 2.43", "N95": "C94 1.47, C96 1.47, Si85 1.83, W83 2.32"}, "bader_charges_e": {"W82": 0.92, "W83": 1.03, "Si85": 1.3, "C90": -0.38, "N95": -1.47}, "work_function_eV": 3.43, "dipole_e_Å": 0.81}, {"state": "the path's end", "is": "a minimum", "energy_eV": 0.05, "lengths_Å": {"Si85–C90": 3.45, "C90–W82": 2.41, "N95–W83": 2.32}, "bonded_neighbours_Å": {"W82": "C67 2.15, C66 2.18, C70 2.19, C90 2.41, Si85 2.76", "W83": "C68 2.17, C71 2.17, C67 2.23, N95 2.32", "Si85": "N95 1.86, C86 1.89, W73 2.40, W82 2.76", "C90": "H91 1.12, H92 1.12, H93 1.13, W78 2.28, W79 2.38, W82 2.41", "N95": "C96 1.47, C94 1.47, Si85 1.86, W83 2.32"}, "bader_charges_e": {"W82": 0.96, "W83": 1.03, "Si85": 1.07, "C90": -0.63, "N95": -1.45}, "work_function_eV": 3.38, "dipole_e_Å": 0.83, "other_bonds_since_the_reactants": "W78–C90, W78–H93 and W79–C90 formed"}], "vibrations_at_its_top": {"method": "r²SCAN+rVV10, harmonic, with imaginary wavenumbers written as negative", "moving_atoms": "CH3Si", "zero_point_energy_less_the_reactants_eV": -0.04, "wavenumbers_per_cm": [3079, 3010, 2729, 1460, 1388, 1258, 754, 694, 522, 437, 353, 331, 239, 226, -253]}, "positions_Å": {"the saddle": "C66 4.19 1.45 13.10; C67 4.20 4.37 13.12; C68 4.21 7.26 13.11; C70 6.69 2.90 13.13; C71 6.69 5.81 13.15; W73 7.59 4.33 14.46; W82 4.97 2.90 14.52; W83 4.99 5.84 14.54; Si85 5.95 4.17 16.45; C86 6.74 3.67 18.08; C90 4.22 2.43 16.79; H91 4.00 3.19 17.55; H92 4.83 1.67 17.27; H93 3.21 1.96 16.68; C94 3.80 5.64 17.60; N95 5.06 5.72 16.86; C96 5.90 6.72 17.54", "the path's end": "C66 4.18 1.44 13.10; C67 4.20 4.39 13.16; C68 4.21 7.26 13.12; C70 6.69 2.92 13.14; C71 6.70 5.82 13.12; W73 7.60 4.37 14.48; W78 2.52 1.46 14.45; W79 2.48 4.35 14.47; W82 4.98 2.90 14.51; W83 5.07 5.89 14.56; Si85 6.32 4.27 16.51; C86 6.22 3.36 18.17; C90 3.21 2.82 16.14; H91 2.68 3.68 16.61; H92 4.23 2.79 16.61; H93 2.69 1.91 16.55; C94 4.31 5.87 17.77; N95 5.46 5.87 16.85; C96 6.38 6.90 17.34"}}], "rates": {"about": "Rates are by transition-state theory, from each named method's energies on r²SCAN+rVV10's structures, with a value for each temperature. The spread is the range of the methods' logarithms. rev-vdW-DF2 and optB88-vdW are close kin, so their agreement shows little. Gases are ideal, with their translation, rigid rotation, symmetry number and spin. Calculated vibrations are r²SCAN+rVV10's harmonic ones, of the whole molecule and of the surface's light atoms that it engages. A small imaginary one counts as real, and any under 50 cm⁻¹ is raised to that. Estimated vibrations come from a rule of ours, which turns a gas's rigid motions into soft vibrations and is fitted to calculated ones, so their prefactors are only typical ones. On 919 calculated states, most of them outside that fit, it misses the free energy's thermal part by 12% on average (about 13-fold in a rate at 280 °C), and by far more with bulky ligands, so it's shifted to match a like calculated state where there is one. “At once” marks a constant over kT/h, about 10¹³ s⁻¹, where this theory fails and no spread is given. A reaction's rate is how fast an unreacted site is converted for good, if that were its only reaction. A product can fall back until its by-product leaves, or until a further step uses it up, which is assumed to take a second. Only the time that a site spends unreacted is counted, so a rate can exceed that step's. Tunnelling, other conformers and a weakly bound molecule's free gliding are left out, so the spread isn't the whole error. These are single steps on an ideal face, and not rates of growth.", "celsius": [150, 250, 350, 450], "reactions": [{"equation": "C₄H₁₂NSi* → CH₃* + C₃H₉NSi*", "note": "By r²SCAN+rVV10 at 150 °C its product mostly falls back, so its rate rests on the assumed further step, and would be higher if that is quicker, as when its parts move apart on the metal or one of them desorbs.", "vibrations": "calculated and estimated", "over_its_transition_state": {"log10_prefactor_per_second_at_250_C": 13.1, "arrhenius_activation_energy_eV_at_250_C": {"r²SCAN+rVV10": 0.98, "rev-vdW-DF2": 0.86, "optB88-vdW": 0.86}, "log10_rate_constant_per_second": {"r²SCAN+rVV10": [1.4, 3.6, 5.2, 6.3], "rev-vdW-DF2": [2.9, 4.8, 6.1, 7.1], "optB88-vdW": [2.8, 4.8, 6.1, 7.1], "spread": [1.5, 1.2, 0.9, 0.8]}}, "log10_reverse_rate_constant_per_second": {"r²SCAN+rVV10": [1.7, 4.0, 5.5, 6.6], "rev-vdW-DF2": [1.3, 3.6, 5.2, 6.3], "optB88-vdW": [1.9, 4.1, 5.6, 6.7], "spread": [0.6, 0.5, 0.4, 0.4]}, "log10_rate_of_first_reaching_its_product_per_site_per_second": {"r²SCAN+rVV10": [1.4, 3.6, 5.2, 6.3], "rev-vdW-DF2": [2.9, 4.8, 6.1, 7.1], "optB88-vdW": [2.8, 4.8, 6.1, 7.1], "spread": [1.5, 1.2, 0.9, 0.8]}, "log10_rate_per_site_per_second": {"r²SCAN+rVV10": [-0.3, -0.3, -0.3, -0.3], "rev-vdW-DF2": [1.6, 1.2, 1.0, 0.8], "optB88-vdW": [0.9, 0.7, 0.5, 0.3], "spread": [1.9, 1.5, 1.3, 1.1]}}]}, "notes_on_the_results": {"doubts": ["In C₄H₁₂NSi* → CH₃* + C₃H₉NSi* nothing was followed to the gas. Its products lie where the path ended, which may be far above their lowest places. So the molecule may decompose nearly as fast as it crosses that top."]}, "run_times": ["r²SCAN+rVV10 relaxation, with the learned potential PET-MAD choosing the steps (106 atoms): 205 s on 16 vCPUs (Intel Xeon).", "r²SCAN+rVV10 single point, with a search for lower electronic states, 4 runs (106 atoms): 427 to 1,004 s each on 16 vCPUs (Intel Xeon).", "search for the step's paths with the learned potential PET-MAD and D3(BJ) (106 atoms): 1,777 s on 32 vCPUs (Intel Xeon).", "r²SCAN+rVV10 search for saddles and their ends in the DFT code, with the learned potential PET-MAD choosing the steps (106 atoms): 897 s on 16 vCPUs (Intel Xeon).", "rev-vdW-DF2 single point, with a search for lower electronic states (106 atoms): 226 s on 16 vCPUs (Intel Xeon).", "optB88-vdW single point, with a search for lower electronic states (106 atoms): 238 s on 16 vCPUs (Intel Xeon).", "RPBE single point, with a search for lower electronic states (106 atoms): 222 s on 16 vCPUs (Intel Xeon).", "rev-vdW-DF2 single points on 2 structures in the DFT code, with a search for lower electronic states (106 atoms): 508 s on 16 vCPUs (Intel Xeon).", "optB88-vdW single points on 2 structures in the DFT code, with a search for lower electronic states (106 atoms): 427 s on 16 vCPUs (Intel Xeon).", "RPBE single points on 2 structures in the DFT code, with a search for lower electronic states (106 atoms): 392 s on 16 vCPUs (Intel Xeon).", "r²SCAN+rVV10 force constants by finite differences in the DFT code, 4 runs (106 atoms): 240 to 960 s each on 16 vCPUs (Intel Xeon)."]}